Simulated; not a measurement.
{"material": "amorphous Ta₆₅Al₂₇Hf₈ oxide", "nominal_atomic_percent": {"Al": 8.46, "Hf": 2.51, "O": 68.65, "Ta": 20.38}, "how_its_cells_were_made": "The learned potential PET-MAD-S 1.6 cooled 6 melts of about 100 atoms (starting temperature 3900 to 4400 K) at 87 to 96 K/ps, with its pressure corrected to DFT's, to 45% of their starting temperature, and then to 300 K in a few ps. VASP, in r²SCAN+rVV10 without spin, then relaxed each glass's atoms and volume at 0 K. Springs kept the hot anions from pairing. So fast a quench leaves more disorder than a real glass has, and the composition may really crystallise or unmix.", "cell": "Number 6 of 6. One cell's values scatter about the glass's.", "atoms_in_the_cell": {"Al": 9, "Hf": 2, "O": 70, "Ta": 21}, "structure": {"method": "A learned potential's quench, last relaxed in r²SCAN+rVV10 by our DFT code.", "cubic_cell_side_angstrom": 11.084, "positions_angstrom": {"Al": [[10.35, 6.52, 6.04], [1.76, 4.49, 0.71], [8.35, 2.29, 2.88], [0.46, 7.32, 8.49], [1.19, 7.61, 11.01], [6.45, 2.88, 7.22], [3.63, 7.21, 8.99], [8.76, 8.72, 7.53], [11.04, 10.39, 7.38]], "Hf": [[8.81, 7.44, 10.87], [3.29, 2.04, 0.1]], "O": [[8.08, 9.42, 0.35], [10.09, 7.61, 4.72], [10.81, 10.57, 2.05], [8.78, 5.3, 9.83], [1.81, 3.32, 10.5], [9.92, 8.16, 1.53], [2.04, 5.1, 3.42], [5.91, 7.26, 5.85], [0.91, 10.59, 5.88], [7.21, 3.54, 8.92], [10.66, 4.98, 5.22], [8.61, 3.67, 1.55], [5.96, 0.55, 2.48], [8.1, 8.35, 9.12], [1.98, 7.67, 9.33], [9.51, 4.2, 7.28], [5.28, 2.52, 5.84], [1.63, 9.15, 0.65], [6.64, 4.6, 0.24], [8.27, 6.31, 1.4], [4.58, 0.52, 10.59], [6.95, 4.52, 6.51], [9.28, 10.5, 7.25], [0.39, 3.29, 8.45], [10.72, 7.38, 10.09], [7.77, 5.96, 3.74], [6.29, 5.97, 8.42], [2.72, 1.75, 8.94], [6.16, 11.03, 5.37], [7.63, 1.61, 4.45], [10.0, 2.61, 3.58], [2.95, 1.04, 6.2], [4.8, 4.02, 7.86], [10.76, 1.93, 6.42], [0.36, 0.34, 8.72], [10.45, 5.8, 2.79], [5.44, 9.01, 3.6], [4.86, 3.01, 10.27], [3.76, 6.54, 7.38], [4.17, 0.37, 4.13], [4.19, 2.78, 3.51], [9.58, 0.11, 4.71], [3.3, 3.79, 1.36], [4.07, 5.87, 10.08], [2.31, 3.7, 6.87], [4.78, 8.52, 9.18], [5.27, 9.42, 0.8], [2.76, 9.69, 3.1], [1.62, 6.16, 0.67], [9.97, 2.48, 10.42], [6.78, 10.62, 9.35], [5.25, 5.56, 2.4], [3.82, 9.38, 5.86], [7.44, 9.31, 6.36], [4.38, 5.06, 4.97], [8.24, 9.02, 3.27], [7.35, 1.92, 10.92], [6.73, 3.24, 3.02], [0.58, 3.6, 1.69], [0.44, 6.04, 7.3], [1.05, 3.04, 4.78], [10.75, 8.63, 7.62], [1.43, 0.63, 3.63], [5.33, 1.59, 8.04], [3.34, 0.56, 1.62], [8.5, 0.76, 2.02], [1.38, 0.93, 0.23], [6.69, 7.22, 10.79], [8.87, 6.86, 7.05], [7.73, 1.63, 7.07]], "Ta": [[1.55, 10.67, 1.68], [6.25, 8.91, 10.23], [8.95, 10.06, 1.89], [2.64, 10.66, 4.95], [3.54, 2.37, 7.38], [0.37, 3.78, 6.62], [5.15, 5.65, 6.56], [11.02, 1.31, 4.65], [7.05, 5.02, 2.23], [3.81, 4.53, 3.16], [8.04, 0.22, 5.95], [5.49, 4.77, 9.77], [0.27, 4.28, 3.37], [5.68, 1.7, 4.17], [4.67, 10.33, 2.32], [9.18, 7.2, 3.12], [8.18, 5.24, 7.92], [5.65, 9.08, 5.42], [8.4, 3.47, 10.74], [6.03, 1.18, 9.75], [0.59, 1.93, 9.68]]}}, "density": {"method": "The volume that VASP's r²SCAN+rVV10 gave after the learned potential's quench.", "known_error": "It was 4% from the measured density (root mean square) in 45 oxide glasses and dense films.", "g_per_cm3": 6.73}, "thermal_conductivity": {"method": "Calculated by the harmonic theory of Allen and Feldman, in r²SCAN+rVV10 without spin, by our plane-wave PAW DFT code. That relaxed the cell's atoms again at its volume, to 0.003 eV/Å, and found its force constants by perturbation theory, at 500 eV and Γ. They were interpolated to 4×4×4 wavevectors, with the long-ranged forces of the Born charges. A mode's diffusivity sums its couplings to the others by the heat flux, and we gave that sum's delta function a Gaussian's standard deviation of 1.2 meV, which is four spacings of the lower half of the modes. The modes have Bose–Einstein statistics, and the structure is frozen at every temperature. Anharmonicity, the long free paths of sound waves, any electrons' heat and a film's interfaces are left out.", "known_error": "It usually reads low, and it failed its check on films. For about 55 bulk oxide glasses at room temperature, it gave a median 0.8 of the measured value, and 0.65 to 1.1 for eight in ten. About a quarter of those were measured as diffusivities, which we multiplied by our own heat capacities. For 19 oxide and nitride films the median was 0.8 too, but that range was 0.5 to 1.6, and it predicted the changes between one laboratory's films no better than assuming none. In–Zn and In–Ga–Zn oxides read 0.45 to 0.75, and no oxide of Hf or Zr could be checked. Other temperatures are nearly unchecked, and the cold values can be much lower still, as Si₃N₄'s was at 100 K.", "at_300_k_w_per_m_k": 0.683, "along_x_y_and_z_at_300_k_w_per_m_k": [0.728, 0.647, 0.673], "by_temperature_w_per_m_k": {"100 K": 0.327, "150 K": 0.455, "200 K": 0.553, "250 K": 0.627, "300 K": 0.683, "400 K": 0.758, "500 K": 0.803, "600 K": 0.831}}, "dielectric_response": {"method": "Perturbation theory in r²SCAN+rVV10 by our DFT code, on a shifted 2×2×2 mesh, with the ions' part from the harmonic modes at Γ. One soft mode can dominate that part in a cell.", "known_error": "These weren't themselves checked against measurements. In 356 oxide cells both constants were a median 2% above those of a method in VASP, whose static constant erred by about 25% against measured oxides. That one was 1.6 to 1.8 times too high for five of nine films with much La or Zr, and only 0.4 to 0.6 of the four highest measured constants, those of Nb₂O₅, SrTa₂O₆, LaLuO₃ and a bismuth borate.", "electronic_dielectric_constant": 3.85, "static_dielectric_constant": 13.3, "mean_born_charges_e": {"Al": 3.16, "Hf": 4.91, "O": -2.28, "Ta": 5.8}}, "run_times": ["r²SCAN+rVV10 relaxation, perturbation theory with a field and Allen–Feldman sums in our DFT code (102 atoms): 579 s on 16 vCPUs (AMD EPYC)."]}